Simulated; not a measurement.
{"formula": "KZnF3", "space_group": "Pm-3m", "property": "infrared spectrum", "method": {"name": "r²SCAN, from the harmonic vibrations at Γ and the Born charges", "program": "dft", "known_error": "In our tests of r²SCAN on 200 measured infrared and Raman lines of 41 crystals, half of the frequencies were within 1.6% and nine in ten within 7%, soft ones worst, but no intensity was compared with a measurement."}, "notes": ["By symmetry, the optical modes are 3T1u, seen in infrared spectra alone; and T2u, seen in neither.", "Only a few kinds of bond are examined in naming a mode's motion, so it may also stretch others.", "The lines are at their harmonic, transverse frequencies. Stability away from Γ wasn't calculated. Intensities are areas, averaged over directions and for a mole of the formula as it's written. A relative one has the largest as 100, and is null where symmetry forbids the line. Only the main shares of the kinetic energy are given.", "The remaining notes are on the crystal's structure and ground state.", "The gap of a halide in r²SCAN is typically 25 to 35% too narrow, by our tests."], "caution": "Some of these results are doubtful; see the notes after them.", "structure": {"cell": {"a": 4.046}, "sites": [["K", "1a", 0, 0, 0], ["Zn", "1b", 0.5, 0.5, 0.5], ["F", "3c", 0, 0.5, 0.5]], "relaxed_in": "r²SCAN", "starting_structure": "a measured one from the Crystallography Open Database"}, "values": {"infrared_active_lines": 3, "strongest_line_cm-1": 190, "its_intensity_km_per_mol": 486, "total_intensity_km_per_mol": 1029, "highest_polar_longitudinal_frequency_cm-1": 497, "lines": [{"frequency_cm-1": 132, "symmetry": "T1u", "relative_intensity": 30, "raman_active": false, "kinetic_energy": "K 76%"}, {"frequency_cm-1": 159, "symmetry": "T2u", "relative_intensity": null, "raman_active": false, "kinetic_energy": "F 100%"}, {"frequency_cm-1": 190, "symmetry": "T1u", "relative_intensity": 100, "raman_active": false, "kinetic_energy": "F 62%, Zn 38%"}, {"frequency_cm-1": 425, "symmetry": "T1u", "relative_intensity": 82, "raman_active": false, "kinetic_energy": "F 91%", "motion": "stretches Zn–F"}]}, "measured": ["The measured highest infrared-active phonon that isn't an LO mode is 408 cm⁻¹, at room temperature, by infrared reflectivity, on a single crystal (Dubrovin et al., arXiv:2110.13026, 2021).", "A measured frequency includes anharmonicity, which a harmonic one leaves out, and a mode that the measurement doesn't see can lie higher."], "ground_state": {"method": "r²SCAN", "program": "dft", "energy_above_hull_meV_per_atom": 0, "magnetic_order": "none"}, "notes_on_the_results": {"notes": ["The second strongest line, at 425 cm⁻¹, is 82% as strong as the strongest, so a small error could make them change places.", "The Born charges, as means over directions and each element's atoms, are 1.18 for K, 2.30 for Zn and −1.16 for F. A line's dipole needn't follow from the mean Born charges, since their principal values run from −1.69 to −0.90 for F. A flat surface's strongest phonon polariton, at which the permittivity is −1, lies at 472 cm⁻¹, and most of its motion is that of lines of higher frequency than the one at 190 cm⁻¹."]}, "run_times": {"this_property": ["r²SCAN DFPT Γ-point phonons, permittivity and Born charges with their ground state (5 atoms, 128 k-points, further k-points of its own for the field's response): 13 s on 4 vCPUs (AMD EPYC)."]}}